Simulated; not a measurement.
{"formula": "Y4NiAl12", "space_group": "Im-3m", "property": "Bader charges", "method": {"name": "r²SCAN, with Bader's analysis of the density", "program": "our DFT code", "known_error": "In our tests on over 100 crystals, our DFT code's and VASP's mean charges of an element differed by 0.01 e in the median, and by about 0.3 e at most, in perchlorates, where our DFT code's match a calculation with all the electrons."}, "notes": ["Sites are numbered by element in the order of the structure's list, and are given only where an element's atoms differ by 0.05 e or more.", "A Bader charge is not an oxidation state: in a salt it's usually smaller, and in an alloy it also counts how the atoms share the space.", "Our own script averages the atoms' charges, and gives any maximum of the density on a bond between two like atoms of a non-metal or metalloid to those atoms.", "Electrons between the atoms, as in an electride, count as an atom's unless the density has a maximum there."], "structure": {"cell": {"a": 8.56}, "sites": [["Y", "8c", 0.25, 0.25, 0.25], ["Ni", "2a", 0, 0, 0], ["Al", "12d", 0.25, 0, 0.5], ["Al", "12e", 0.2822, 0, 0]], "relaxed_in": "r²SCAN", "starting_structure": "a calculated one from the Alexandria database"}, "values": {"mean_charges_e": {"Y": 1.34, "Ni": -2.75, "Al": -0.22}, "charges_of_unlike_sites_e": {"Al1": -0.36, "Al2": -0.07}, "mean_basin_volumes_Å3": {"Y": 15.8, "Ni": 26.4, "Al": 18.7}}, "ground_state": {"method": "r²SCAN", "program": "our DFT code", "energy_above_hull_meV_per_atom": 24, "magnetic_order": "none"}, "run_times": {"this_property": ["Our DFT code, r²SCAN single point with Bader charges (17 atoms, 9×9×9 k-mesh): 10 s on 16 vCPUs (AMD EPYC)."]}}